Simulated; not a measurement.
{"formula": "BaTaO3", "space_group": "Pm-3m", "property": "electric field gradients and quadrupole couplings", "method": {"name": "r²SCAN", "program": "dft", "known_error": "In our tests on 74 crystals, 83 quadrupole couplings of various elements lay typically 10% from the measured ones, and within 25% four times in five, though small ones can be far off."}, "notes": ["The gradients are for atoms at rest. Vzz is the tensor's principal value of largest size. A coupling is the size of eQVzz/h, for the isotope's tabulated quadrupole moment Q (Stone, IAEA, INDC(NDS)-0833, 2021).", "Spin–orbit coupling is left out, which can move the gradients at and beside Ta. In our tests it moved some heavy elements' by next to nothing, and Bi's in Bi₂Se₃ by over half."], "values": {"sites": {"Ba": {"Vzz_1e21_V_per_m2": 0.0}, "Ta": {"Vzz_1e21_V_per_m2": 0.0}, "O": {"Vzz_1e21_V_per_m2": 1.49, "asymmetry": 0.0, "Vzz_axis": "along ⟨100⟩ (towards a neighbouring Ta)", "isotope": "17O", "quadrupole_coupling_size_MHz": 0.923, "highest_NQR_line_MHz": 0.277}}}, "structure": {"cell": {"a": 4.092}, "sites": [["Ba", "1a", 0, 0, 0], ["Ta", "1b", 0.5, 0.5, 0.5], ["O", "3c", 0, 0.5, 0.5]], "relaxed_in": "r²SCAN", "starting_structure": "a calculated one from the Materials Project"}, "ground_state": {"method": "r²SCAN", "program": "dft", "energy_above_hull_meV_per_atom": 40, "magnetic_order": "none"}, "notes_on_the_results": {"notes": ["Among the atoms of O, Vzz lies along 3 different directions.", "By Löwdin's projections, O's p orbital along the axis of Vzz holds 1.62 electrons, and the two across it 1.67 each on average. These counts move charge from anions to cations, so they compare only between sites with like neighbours, and to about 0.03 electron. In our tests an imbalance of under 0.2 electron followed the gradient poorly."]}, "run_times": {"this_property": ["r²SCAN single point with electric field gradients, 2 runs (5 atoms): 6 s (2,916 k-points) and 10 s (5,488 k-points) on 4 vCPUs (AMD EPYC).", "r²SCAN single point (5 atoms, 1,372 k-points): 4 s on 4 vCPUs (AMD EPYC).", "Together these used 80 vCPU-seconds."]}}